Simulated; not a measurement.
{"series": "Crystals in Fm-3m with 1 P and 1 X in the primitive cell: Hall coefficients", "what_changes": "the element X, and at times its site or the structure's type", "about": "These values are gathered from the members' own records, and the series may have further members that aren't given here. A pair of members is compared in the methods that have both. The methods disagree on it if two put it in opposite orders, each by more than any stated margin, and it's otherwise too close to tell if one is within that margin. Signs are counted likewise. A percentage is null where the mean size is within the margin. Agreement between methods doesn't show that they're right.", "quantities": [{"quantity": "the mean weak-field Hall coefficient at 295 K, for equal mean free paths, in 1e-10 m³/C", "methods_and_checks": ["Plane-wave PAW DFT, on perfect crystals at zero pressure, some of which may really be disordered, or stable only at another pressure or temperature. The main method is r²SCAN. Every method takes the main one's 0 K lattice. The transport is semiclassical, and the scattering isn't calculated: all states are assumed to have equal paths. The mean is a third of the Hall tensor's trace, and is negative for electrons. Our Hall coefficients missed their lab check, which was fixed beforehand for equal paths. In 15 nonmagnetic compounds at room temperature, two of them silicides and none an aluminide, the main method's differed from the measured ones by a median 59%, with one sign wrong, and 5 of 14 elements' signs were wrong too. For equal times the compounds' differed by 57%, with no sign wrong. With the phonons' own scattering they differed by 39%, with no sign wrong, in the 14 that gave a value. Most of the measurements are of films or were read off figures, and three doubtful ones were left out. Other studies of three of our worst misses, which we looked for only afterwards, differ from those used by up to tenfold and lie nearer to ours, so these figures may overstate our errors up to twofold."], "members": [{"member": "ScP (Fm-3m)", "note": "The mean Hall coefficient's sign depends on the scattering: r²SCAN's for equal paths is the opposite of that for the phonons' own scattering in PBEsol, and so may be wrong. In r²SCAN its bands' parts of the mean Hall coefficient for equal paths nearly cancel, so unequal scattering could change even its sign.", "r²SCAN": -5.6, "PBEsol": -4.25, "LAK": -7.26, "HSE06": -7.52}, {"member": "YP (Fm-3m)", "note": "In LAK and HSE06 its Fermi surface is small, so a slight shift of its bands or slight doping could change these values greatly. In r²SCAN its bands' parts of the mean Hall coefficient for equal paths nearly cancel, so unequal scattering could change even its sign.", "r²SCAN": -16.6, "PBEsol": -8.74, "LAK": -39.8, "HSE06": -30.4, "r²SCAN with spin–orbit coupling": -18.2}, {"member": "ZrP (Fm-3m)", "r²SCAN": -1.85, "PBEsol": -1.81, "LAK": -1.87, "HSE06": -1.86, "r²SCAN with spin–orbit coupling": -1.85}, {"member": "SnP (Fm-3m)", "r²SCAN": -2.37, "PBEsol": -2.32, "LAK": -2.42, "HSE06": -2.37, "r²SCAN with spin–orbit coupling": -2.36}], "agreement": {"margin": 0.05, "all methods": {"on_each_member's_sign": {"agree": 4, "disagree": 0}, "on_each_pair's_order": {"agree": 6, "disagree": 0}}, "PBEsol against r²SCAN": {"on_each_member's_sign": {"agree": 4, "disagree": 0}, "on_each_pair's_order": {"agree": 6, "disagree": 0}, "mean_difference": 2.33, "mean_absolute_difference_as_percent_of_the_mean_size": 35.2, "mean_absolute_difference_in_changes_between_members_as_percent_of_their_mean_size": 52.1}, "LAK against r²SCAN": {"on_each_member's_sign": {"agree": 4, "disagree": 0}, "on_each_pair's_order": {"agree": 6, "disagree": 0}, "mean_difference": -6.23, "mean_absolute_difference_as_percent_of_the_mean_size": 94.4, "mean_absolute_difference_in_changes_between_members_as_percent_of_their_mean_size": 149.9}, "HSE06 against r²SCAN": {"on_each_member's_sign": {"agree": 4, "disagree": 0}, "on_each_pair's_order": {"agree": 6, "disagree": 0}, "mean_difference": -3.93, "mean_absolute_difference_as_percent_of_the_mean_size": 59.5, "mean_absolute_difference_in_changes_between_members_as_percent_of_their_mean_size": 91.2}, "r²SCAN with spin–orbit coupling against r²SCAN": {"on_each_member's_sign": {"agree": 3, "disagree": 0}, "on_each_pair's_order": {"agree": 3, "disagree": 0}, "mean_difference": -0.53, "mean_absolute_difference_as_percent_of_the_mean_size": 7.7, "mean_absolute_difference_in_changes_between_members_as_percent_of_their_mean_size": 10.9}}}, {"quantity": "the mean weak-field Hall coefficient at 295 K, for equal relaxation times, in 1e-10 m³/C", "methods_and_checks": ["Plane-wave PAW DFT, on perfect crystals at zero pressure, some of which may really be disordered, or stable only at another pressure or temperature. The main method is r²SCAN. Every method takes the main one's 0 K lattice. The transport is semiclassical, and the scattering isn't calculated: all states are assumed to have equal times. The mean is a third of the Hall tensor's trace, and is negative for electrons. Our Hall coefficients missed their lab check, which was fixed beforehand for equal paths. In 15 nonmagnetic compounds at room temperature, two of them silicides and none an aluminide, the main method's differed from the measured ones by a median 59%, with one sign wrong, and 5 of 14 elements' signs were wrong too. For equal times the compounds' differed by 57%, with no sign wrong. With the phonons' own scattering they differed by 39%, with no sign wrong, in the 14 that gave a value. Most of the measurements are of films or were read off figures, and three doubtful ones were left out. Other studies of three of our worst misses, which we looked for only afterwards, differ from those used by up to tenfold and lie nearer to ours, so these figures may overstate our errors up to twofold."], "members": [{"member": "ScP (Fm-3m)", "note": "The mean Hall coefficient's sign depends on the scattering: r²SCAN's for equal paths is the opposite of that for the phonons' own scattering in PBEsol, and so may be wrong. In r²SCAN its bands' parts of the mean Hall coefficient for equal paths nearly cancel, so unequal scattering could change even its sign.", "r²SCAN": -0.889, "PBEsol": -2.67, "LAK": 1.54, "HSE06": 0.375}, {"member": "YP (Fm-3m)", "note": "In LAK and HSE06 its Fermi surface is small, so a slight shift of its bands or slight doping could change these values greatly. In r²SCAN its bands' parts of the mean Hall coefficient for equal paths nearly cancel, so unequal scattering could change even its sign.", "r²SCAN": -26.3, "PBEsol": -13.1, "LAK": -57.6, "HSE06": -47.0, "r²SCAN with spin–orbit coupling": -33.3}, {"member": "ZrP (Fm-3m)", "r²SCAN": -2.07, "PBEsol": -2.04, "LAK": -2.06, "HSE06": -1.97, "r²SCAN with spin–orbit coupling": -2.06}, {"member": "SnP (Fm-3m)", "r²SCAN": -1.92, "PBEsol": -1.82, "LAK": -2.06, "HSE06": -1.92, "r²SCAN with spin–orbit coupling": -1.9}], "agreement": {"margin": 0.05, "all methods": {"on_each_member's_sign": {"agree": 3, "disagree": 1}, "on_each_pair's_order": {"agree": 3, "disagree": 2, "too_close_to_tell": 1}}, "PBEsol against r²SCAN": {"on_each_member's_sign": {"agree": 4, "disagree": 0}, "on_each_pair's_order": {"agree": 4, "disagree": 2}, "mean_difference": 2.89, "mean_absolute_difference_as_percent_of_the_mean_size": 48.5, "mean_absolute_difference_in_changes_between_members_as_percent_of_their_mean_size": 58.9}, "LAK against r²SCAN": {"on_each_member's_sign": {"agree": 3, "disagree": 1}, "on_each_pair's_order": {"agree": 5, "disagree": 0, "too_close_to_tell": 1}, "mean_difference": -7.25, "mean_absolute_difference_as_percent_of_the_mean_size": 108.7, "mean_absolute_difference_in_changes_between_members_as_percent_of_their_mean_size": 132.7}, "HSE06 against r²SCAN": {"on_each_member's_sign": {"agree": 3, "disagree": 1}, "on_each_pair's_order": {"agree": 5, "disagree": 0, "too_close_to_tell": 1}, "mean_difference": -4.83, "mean_absolute_difference_as_percent_of_the_mean_size": 70.8, "mean_absolute_difference_in_changes_between_members_as_percent_of_their_mean_size": 86.4}, "r²SCAN with spin–orbit coupling against r²SCAN": {"on_each_member's_sign": {"agree": 3, "disagree": 0}, "on_each_pair's_order": {"agree": 3, "disagree": 0}, "mean_difference": -2.32, "mean_absolute_difference_as_percent_of_the_mean_size": 23.2, "mean_absolute_difference_in_changes_between_members_as_percent_of_their_mean_size": 28.8}}}, {"quantity": "the mean weak-field Hall coefficient at 295 K, for the phonons' own scattering, in 1e-10 m³/C", "methods_and_checks": ["Plane-wave PAW DFT, on perfect crystals at zero pressure, some of which may really be disordered, or stable only at another pressure or temperature. The main method is r²SCAN. The linearised Boltzmann equation was solved at 295 K, at each functional's own 0 K lattice and without spin–orbit coupling, with harmonic phonons and their couplings from density-functional perturbation theory. It leaves out thermal expansion, anharmonicity, defects and all other scattering. The mean is a third of the Hall tensor's trace, and is negative for electrons. Our Hall coefficients missed their lab check, which was fixed beforehand for equal paths. In 15 nonmagnetic compounds at room temperature, two of them silicides and none an aluminide, the main method's differed from the measured ones by a median 59%, with one sign wrong, and 5 of 14 elements' signs were wrong too. For equal times the compounds' differed by 57%, with no sign wrong. With the phonons' own scattering they differed by 39%, with no sign wrong, in the 14 that gave a value. Most of the measurements are of films or were read off figures, and three doubtful ones were left out. Other studies of three of our worst misses, which we looked for only afterwards, differ from those used by up to tenfold and lie nearer to ours, so these figures may overstate our errors up to twofold."], "members": [{"member": "ScP (Fm-3m)", "note": "In r²SCAN and RPBE the program puts the Hall tensor's numerical error at over 5%. With the phonons' scattering, the methods disagree on the mean Hall coefficient's sign.", "r²SCAN": -1.32, "PBEsol": 0.873, "RPBE": -0.391}, {"member": "YP (Fm-3m)", "note": "In LAK and HSE06 its Fermi surface is small, so a slight shift of its bands or slight doping could change these values greatly. In PBEsol the program puts the Hall tensor's numerical error at over 5%.", "r²SCAN": -20.7, "PBEsol": -0.847, "RPBE": -9.5}, {"member": "ZrP (Fm-3m)", "r²SCAN": -3.45, "PBEsol": -3.12, "RPBE": -3.44}, {"member": "SnP (Fm-3m)", "r²SCAN": -2.34, "PBEsol": -2.0, "RPBE": -2.27}], "agreement": {"margin": 0.05, "all methods": {"on_each_member's_sign": {"agree": 3, "disagree": 1}, "on_each_pair's_order": {"agree": 4, "disagree": 2}}, "PBEsol against r²SCAN": {"on_each_member's_sign": {"agree": 3, "disagree": 1}, "on_each_pair's_order": {"agree": 4, "disagree": 2}, "mean_difference": 5.68, "mean_absolute_difference_as_percent_of_the_mean_size": 81.7, "mean_absolute_difference_in_changes_between_members_as_percent_of_their_mean_size": 102.0}, "RPBE against r²SCAN": {"on_each_member's_sign": {"agree": 4, "disagree": 0}, "on_each_pair's_order": {"agree": 6, "disagree": 0}, "mean_difference": 3.05, "mean_absolute_difference_as_percent_of_the_mean_size": 43.9, "mean_absolute_difference_in_changes_between_members_as_percent_of_their_mean_size": 58.1}}}, {"quantity": "the transverse magnetoresistance at 295 K, in 10 T and for a path of 10 nm, in %", "methods_and_checks": ["Plane-wave PAW DFT, on perfect crystals at zero pressure, some of which may really be disordered, or stable only at another pressure or temperature. The main method is r²SCAN. Every method takes the main one's 0 K lattice. The transport is semiclassical, and the scattering isn't calculated: all states are assumed to have equal paths. It's a mean over three axes at right angles, and has no lab check."], "members": [{"member": "ScP (Fm-3m)", "r²SCAN": 1.3, "PBEsol": 1.0, "LAK": 1.5, "HSE06": 1.5}, {"member": "YP (Fm-3m)", "note": "In LAK and HSE06 its Fermi surface is small, so a slight shift of its bands or slight doping could change these values greatly.", "r²SCAN": 2.7, "PBEsol": 1.7, "LAK": 4.8, "HSE06": 3.8, "r²SCAN with spin–orbit coupling": 2.5}, {"member": "ZrP (Fm-3m)", "r²SCAN": 0.34, "PBEsol": 0.37, "LAK": 0.35, "HSE06": 0.41, "r²SCAN with spin–orbit coupling": 0.34}, {"member": "SnP (Fm-3m)", "r²SCAN": 0.18, "PBEsol": 0.21, "LAK": 0.15, "HSE06": 0.18, "r²SCAN with spin–orbit coupling": 0.18}], "agreement": {"margin": 0.01, "all methods": {"on_each_member's_sign": {"agree": 4, "disagree": 0}, "on_each_pair's_order": {"agree": 6, "disagree": 0}}, "PBEsol against r²SCAN": {"on_each_member's_sign": {"agree": 4, "disagree": 0}, "on_each_pair's_order": {"agree": 6, "disagree": 0}, "mean_difference": -0.31, "mean_absolute_difference_as_percent_of_the_mean_size": 30.1, "mean_absolute_difference_in_changes_between_members_as_percent_of_their_mean_size": 40.1}, "LAK against r²SCAN": {"on_each_member's_sign": {"agree": 4, "disagree": 0}, "on_each_pair's_order": {"agree": 6, "disagree": 0}, "mean_difference": 0.57, "mean_absolute_difference_as_percent_of_the_mean_size": 51.8, "mean_absolute_difference_in_changes_between_members_as_percent_of_their_mean_size": 77.2}, "HSE06 against r²SCAN": {"on_each_member's_sign": {"agree": 4, "disagree": 0}, "on_each_pair's_order": {"agree": 6, "disagree": 0}, "mean_difference": 0.342, "mean_absolute_difference_as_percent_of_the_mean_size": 30.3, "mean_absolute_difference_in_changes_between_members_as_percent_of_their_mean_size": 40.3}, "r²SCAN with spin–orbit coupling against r²SCAN": {"on_each_member's_sign": {"agree": 3, "disagree": 0}, "on_each_pair's_order": {"agree": 3, "disagree": 0}, "mean_difference": -0.0667, "mean_absolute_difference_as_percent_of_the_mean_size": 6.2, "mean_absolute_difference_in_changes_between_members_as_percent_of_their_mean_size": 7.9}}}]}